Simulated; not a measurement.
{"property": "core-level binding energies and their shifts (XPS)", "surface": "dried amorphous SiO₂, with strained, exposed Si and 1.4 free OH per nm²", "species": "HfCp2Me2 (bis(cyclopentadienyl)dimethylhafnium), after a reaction on the surface. It is split into C11H13Hf (bonded to the surface's O) and CH3 (bonded to the surface's Si). Within the adsorbate 1 Hf–C bond opened. Within the slab 1 Si–O bond opened.", "structure_from": "r²SCAN+rVV10 in our DFT code relaxed it, after a search with a learned potential. That search was for the whole adsorbate and met this product on the way, so other products may lie lower, and the barrier to it wasn't calculated.", "series": ["Core levels of the products of the adsorption of compounds of Hf on dried amorphous SiO₂, with strained, exposed Si and 1.4 free OH per nm², changing the ligands", "Core levels of the products of the adsorption of HfCp2Me2 on amorphous SiO₂, changing how the surface is ended"], "slab": "The slab was cut from a glass that the learned potential PET-MAD-S 1.6 quenched from the melt, and that r²SCAN+rVV10 relaxed to zero stress. Its lower part is held, and the cut bonds there are capped with H or OH. That potential chose which silanols to condense, and annealed the top, and r²SCAN+rVV10 then chose among several forms. Here its cell has 58 O, 29 Si, 24 H, Hf and 12 C in all, on 1.45 nm², which makes 0.69 of the added species per nm². This is one patch of 1.5 nm² of one glass, whose sites differ from each other and from other patches'. It has strained small rings, and hollows about 5 Å deep. Its two silanols are a vicinal pair, with no hydrogen bond. One top Si is strongly flattened, and may be unusually reactive. The clean face is metastable, as a rearranged form of a slab of 95 atoms lies about 2.4 eV lower in r²SCAN+rVV10.", "definition": "A binding energy is the energy that takes one electron out of that atom's core shell, with the other electrons relaxed and the nuclei held, as in the main line of an X-ray photoelectron spectrum (XPS). It counts from the clean face's vacuum level, with the substrate's own lines held where they are on the clean face, as spectra are aligned in practice. A measured spectrum counts from the sample's Fermi level, and so lies several eV lower, so it's the distances between the lines here, the substrate's included, that compare with one. A shift is this line less the other, so that a positive one is a higher binding energy. Its initial-state part is the change in the depth of the shell's Kohn–Sham level without a hole, and its final-state part is the rest, which is negative where the hole is better screened. Satellites, multiplets and vibrations are left out.", "method": "Plane-wave PAW DFT in VASP 6.6.1, in r²SCAN, HSE06 and PBEsol, all on that one structure, with a cutoff of 450 eV, real-space projectors, Gaussian smearing of 0.05 eV, the Γ point, and the Coulomb kernel cut off across the vacuum. The PAW files are O, Si_GW, H, Hf_sv_GW and C. Each energy is the difference of two self-consistent total energies, with and without the hole (ΔSCF). The hole is spherical and has no spin, and the rest of the core is frozen. The runs have no spin. The electron leaves the slab. Our own classical correction turns the thin slab, with a hole in every cell, into a thick solid with one hole. It treats the hole as a charge in a layered dielectric (after Komsa and Pasquarello, Phys. Rev. Lett. 110, 095505, 2013), whose permittivity is the slab's own answer to a field in r²SCAN. With a hole the bands' fillings are held, with few or no empty bands, so VASP's warnings of too few bands and of their order are expected. The energy is minimised until a step gains under 3 meV, or for at most 16 steps (twice, if those still gain over 30), in PBEsol from the ground state's orbitals, and then in each other functional from the last one's. That aims at the state which grows out of the ground state, though where the hole pulls an empty level down, electrons can drift into it. Charges are Bader's, from critic2, and count the hole's own. They're only a rough guide to a shift, since a hole makes its atom's basin swell, and the border between two atoms of one element moves easily. So a species' gain of Bader electrons overstates what the hole draws from the slab, most of all where its atom is bonded to the surface. A bond here is a distance within about 0.4 Å of the sum of two covalent radii.", "scale": "The calculation gives only differences, so each functional is made to match one measured line of each element, which no shift depends on: Hf 4f7/2 at 14.2 eV from the Fermi level in hafnium (as given by the X-Ray Data Booklet), with HSE06 made to match r²SCAN on HfCl4 gas instead; C 1s at 290.84 eV in CH4 gas (as given by Wang and Chong, 2025); Si 2p3/2 at 107.1 eV in SiH4 gas (our estimate from the 107.3 eV that Ozaki et al., 2016 give for Si 2p, which we take for the doublet's centre); O 1s at 539.9 eV in H2O gas (as given by Ozaki et al., 2016). ", "known_errors": "Our lab check was on OH, water and small molecules on oxides, half of them on TiO₂. r²SCAN missed 14 measured shifts between two lines of one element in one sample by 0.30 eV on average, or 11% of their mean size (HSE06 by 0.31 eV and PBEsol by 0.29 eV), and by 1.1 at most, and had the right sign in 14 of the 14 of 0.2 eV or more. It missed 4 distances between lines of unlike elements by 0.34 eV on average, or 0.16% (HSE06 by 0.26 eV and PBEsol by 0.53 eV), and by 0.5 at most. That met our own marks. It had no case like this one, with such a species on this sort of substrate, so these values' errors may be larger. A transition metal's own line in a compound is less sure: r²SCAN missed 6 measured shifts of Ti, Cr, Fe and Co between gases by 0.45 eV on average, or 18% (HSE06 by 0.30 eV). The scale of Hf is set in a metallic crystal, and carries over to other materials less well. On such scales r²SCAN's binding energies of gases were off from measurements by -0.1 to +0.1 eV for Sn, -1.2 to -0.3 eV for Ti, -1.1 to -0.3 eV for Cr, +0.3 to +0.4 eV for Fe and +0.2 to +0.9 eV for Co (at most 0.3%), and no other element was tested. A distance between such a line and another element's has that error too, and shifts between like compounds should be surer. On the molecules by which we chose the PAW files, r²SCAN's shifts differed on average from those of all-electron PySCF, whose whole core relaxes, by 0.04 eV for Hf (2%; 3 molecules; 0.25 eV in the final-state part alone), 0.05 eV for C (1%; 10 molecules; 0.03 eV in the final-state part alone), 0.18 eV for Si (7%; 6 molecules; 0.11 eV in the final-state part alone) and 0.03 eV for O (2%; 8 molecules; 0.05 eV in the final-state part alone). In tests on a few insulators and semiconductors, a line moved by 0.03 eV on average and 0.16 at most with the holes twice as far apart, at the same coverage (21 holes, in PBEsol); by 0.03 eV on average and 0.10 at most with a thicker slab (9 holes, in PBEsol); by 0.01 eV on average and 0.08 at most with a finer k-mesh (15 holes, in PBEsol); by 0.03 eV on average and 0.13 at most with a cutoff of 600 eV and exact projectors (9 holes, in r²SCAN). Between our thin slabs of one compound, the distance of the substrate's own lines from each other varies by up to about 0.4 eV (0.7 in SrTiO₃). No shift of a surface species from a free molecule was checked against measurements, and such a one also has the error of the face's vacuum level. The lines are for this coverage, and include the field of the species in the other cells. In three PBEsol tests outside metals, a quarter of the coverage moved a line by 0.14 to 0.37 eV, or 14 to 27% of the species' change to the vacuum level. A line also depends on its structure: bonds 0.02 Å shorter moved one molecule's Hf 4f by 0.22 eV.", "substrate": {"about": "Its own lines are of a hole on one atom near the clean slab's middle, which is only 5 Å under its outermost atoms, moved by their initial-state shifts to the mean of that element's atoms there.", "binding_energy_eV": {"Si 2p3/2": {"r²SCAN": 108.81, "HSE06": 108.85, "PBEsol": 108.57}, "O 1s": {"r²SCAN": 538.17, "HSE06": 538.16, "PBEsol": 538.18}}, "standard_deviation_of_those_atoms'_levels_in_r²SCAN_eV": {"Si": 0.18, "O": 0.16}, "electronic_permittivity_in_the_slab's_middle_in_r²SCAN": 2.3, "change_of_the_vacuum_level_from_the_clean_face's_in_r²SCAN_eV": -0.57}, "lines": [{"line": "Hf 4f7/2", "atom": "Hf1", "which_is": "Hf in C11H13Hf, bonded to 11 C, and to O of the surface", "atoms_like_it_with_itself": 1, "bond_lengths_ang": {"C": "2.25 to 2.53", "surface O": [1.96]}, "height_over_the_clean_face's_outermost_heavy_atom_ang": 1.7, "binding_energy_eV": {"r²SCAN": 21.38, "HSE06": 21.24, "PBEsol": 21.14}, "shifts": [{"from": "free HfCp2Me2's Hf bonded to 12 C", "eV": {"r²SCAN": 0.42, "HSE06": 0.46, "PBEsol": 0.35}, "initial-state_part_in_r²SCAN_eV": 0.93, "final-state_part_in_r²SCAN_eV": -0.51}], "in_r²SCAN": {"bader_charge_without_and_with_the_hole_e": [2.23, 2.15], "species'_gain_of_bader_electrons_with_the_hole": 0.18, "correction_for_the_hole's_images_already_included_eV": 2.51}}, {"line": "C 1s", "atom": "C2", "which_is": "C in CH3, bonded to 3 H, and to Si of the surface", "atoms_like_it_with_itself": 1, "bond_lengths_ang": {"H": [1.09, 1.09, 1.09], "surface Si": [1.83]}, "height_over_the_clean_face's_outermost_heavy_atom_ang": -0.6, "binding_energy_eV": {"r²SCAN": 289.99, "HSE06": 290.04, "PBEsol": 290.03}, "shifts": [{"from": "free HfCp2Me2's C bonded to 3 H and Hf", "eV": {"r²SCAN": 1.56, "HSE06": 1.6, "PBEsol": 1.47}, "initial-state_part_in_r²SCAN_eV": 1.57, "final-state_part_in_r²SCAN_eV": -0.01}], "in_r²SCAN": {"bader_charge_without_and_with_the_hole_e": [-0.81, -1.44], "species'_gain_of_bader_electrons_with_the_hole": 0.2, "correction_for_the_hole's_images_already_included_eV": 2.31}}, {"line": "C 1s", "atom": "C3", "which_is": "C in C11H13Hf, bonded to H, 2 C and Hf", "atoms_like_it_with_itself": 10, "bond_lengths_ang": {"H": [1.08], "C": [1.41, 1.42], "Hf": [2.52]}, "height_over_the_clean_face's_outermost_heavy_atom_ang": 3.7, "binding_energy_eV": {"r²SCAN": 290.23, "HSE06": 290.32, "PBEsol": 290.28}, "shifts": [{"from": "free HfCp2Me2's C bonded to H, 2 C and Hf", "eV": {"r²SCAN": 0.08, "HSE06": 0.1, "PBEsol": 0.05}, "initial-state_part_in_r²SCAN_eV": 0.61, "final-state_part_in_r²SCAN_eV": -0.53}], "in_r²SCAN": {"bader_charge_without_and_with_the_hole_e": [-0.17, -1.26], "species'_gain_of_bader_electrons_with_the_hole": 0.1, "range_of_the_like_atoms'_initial-state_shifts_from_this_one_eV": [-0.13, 0.26], "correction_for_the_hole's_images_already_included_eV": 2.59}}, {"line": "C 1s", "atom": "C4", "which_is": "C in C11H13Hf, bonded to 3 H and Hf", "atoms_like_it_with_itself": 1, "bond_lengths_ang": {"H": [1.09, 1.09, 1.1], "Hf": [2.25]}, "height_over_the_clean_face's_outermost_heavy_atom_ang": 2.9, "binding_energy_eV": {"r²SCAN": 288.56, "HSE06": 288.62, "PBEsol": 288.66}, "shifts": [{"from": "free HfCp2Me2's C bonded to 3 H and Hf", "eV": {"r²SCAN": 0.14, "HSE06": 0.17, "PBEsol": 0.1}, "initial-state_part_in_r²SCAN_eV": 0.68, "final-state_part_in_r²SCAN_eV": -0.54}], "in_r²SCAN": {"bader_charge_without_and_with_the_hole_e": [-0.39, -1.21], "species'_gain_of_bader_electrons_with_the_hole": 0.09, "correction_for_the_hole's_images_already_included_eV": 2.58}}, {"line": "Si 2p3/2", "atom": "Si5", "which_is": "surface Si bonded to 3 O, and to C of the species", "atoms_like_it_with_itself": 1, "bond_lengths_ang": {"O": [1.62, 1.67, 1.68], "species C": [1.83]}, "height_over_the_clean_face's_outermost_heavy_atom_ang": -1.4, "binding_energy_eV": {"r²SCAN": 108.42, "HSE06": 108.48, "PBEsol": 108.25}, "shifts": [{"from": "the substrate's own line", "eV": {"r²SCAN": -0.39, "HSE06": -0.37, "PBEsol": -0.32}, "initial-state_part_in_r²SCAN_eV": -0.33, "final-state_part_in_r²SCAN_eV": -0.06}], "in_r²SCAN": {"bader_charge_without_and_with_the_hole_e": [3.11, 2.95], "correction_for_the_hole's_images_already_included_eV": 2.27}}, {"line": "O 1s", "atom": "O6", "which_is": "surface O bonded to Si, and to Hf of the species", "atoms_like_it_with_itself": 1, "bond_lengths_ang": {"Si": [1.59], "species Hf": [1.96]}, "height_over_the_clean_face's_outermost_heavy_atom_ang": 0.1, "binding_energy_eV": {"r²SCAN": 536.37, "HSE06": 536.32, "PBEsol": 536.49}, "shifts": [{"from": "the substrate's own line", "eV": {"r²SCAN": -1.8, "HSE06": -1.84, "PBEsol": -1.69}, "initial-state_part_in_r²SCAN_eV": -1.07, "final-state_part_in_r²SCAN_eV": -0.73}], "in_r²SCAN": {"bader_charge_without_and_with_the_hole_e": [-1.46, -0.83], "correction_for_the_hole's_images_already_included_eV": 2.39}}], "agreement_of_the_functionals": {"shifts_whose_sign_they_agree_on": 5, "shifts_whose_sign_they_disagree_on": 0, "other_shifts_within_0.1_eV_of_zero_in_one_or_more": 1, "their_mean_span": "0.10 eV, or 13% of the shifts' mean size"}, "clean_face's_top_atoms'_binding_energies_in_r²SCAN_eV": ["O bonded to H and Si, 0.3 Å deep: 538.64", "Si bonded to 4 O, 1.1 Å deep: 109.34", "O bonded to 2 Si, 1.6 Å deep: 537.91"], "structure": {"about": "In Å, with z along the outward normal. The atoms with lines are numbered, and the rest of the species and the slab's nearest atoms follow.", "cell_ang": [[12.048, 0.0, 0.0], [-0.184, 12.041, 0.0], [0.0, 0.0, 25.0]], "atoms": ["Hf1 0.00 0.00 0.00", "C2 6.18 3.25 -2.29", "C3 0.33 -1.47 2.02", "C4 -1.79 0.55 1.24", "Si5 7.65 2.45 -3.04", "O6 -1.01 -0.51 -1.60", "C -0.29 -2.28 1.04", "C 0.60 -2.45 -0.03", "C 1.78 -1.72 0.27", "C 1.62 -1.13 1.55", "H -0.10 -1.16 2.96", "H -1.30 -2.67 1.09", "H 0.41 -2.99 -0.94", "H 2.66 -1.66 -0.36", "H 2.35 -0.53 2.06", "C 2.04 1.43 -0.43", "C 1.23 1.51 -1.57", "C 0.03 2.18 -1.21", "C 0.11 2.50 0.16", "C 1.35 2.03 0.65", "H 3.02 0.97 -0.38", "H 1.46 1.11 -2.55", "H -0.82 2.34 -1.86", "H -0.65 3.01 0.74", "H 1.71 2.13 1.66", "H -2.40 -0.33 1.44", "H -2.41 1.26 0.69", "H -1.56 1.01 2.21", "H 5.27 2.77 -2.66", "H 6.14 4.31 -2.54", "H 6.20 3.16 -1.20", "Si -1.38 -0.75 -3.13", "O 7.67 2.57 -4.66", "O 7.49 0.81 -2.79", "O 9.03 3.31 -2.61", "H 1.03 3.91 -1.43", "O 1.12 7.23 -2.32", "O 9.05 -1.17 -3.10", "O -0.41 -1.95 -3.69", "O -0.96 0.59 -4.02", "O 8.35 5.71 -1.97", "Si 8.62 1.91 -5.77", "O 1.34 4.80 -1.62", "O 3.58 8.83 -2.68", "Si 9.42 4.89 -2.89", "O 10.92 5.39 -2.45", "O 0.74 2.19 -5.49", "Si 7.47 -0.75 -3.29", "O 3.17 1.17 -5.30", "O 1.60 -0.91 -5.08", "H 8.42 6.67 -1.96", "Si 2.39 7.81 -3.23", "O 2.77 3.81 -4.85", "O 9.21 5.23 -4.47", "O 8.94 0.34 -5.59"]}, "run_times": ["the ground state of a slab in VASP, in PBEsol and then r²SCAN and then HSE06, with its answer to a field (124 atoms): 1,595 s on 16 vCPUs (Intel Xeon).", "a core hole of a slab in VASP, in PBEsol and then r²SCAN and then HSE06, 6 runs (124 atoms): 797 to 1,209 s each on 16 vCPUs (AMD EPYC, Intel Xeon)."]}